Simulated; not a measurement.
{"material": "amorphous Be₀.₇B₀.₃O₀.₈₄N₀.₂₁ on GaN", "family": "amorphous insulators on GaN and silicon carbide", "design": {"channel": "GaN", "host": "Be", "guest": "B", "share": 0.3, "nitrogen": 0.2}, "what": "one cell of amorphous Be₀.₇B₀.₃O₀.₈₄N₀.₂₁", "formula": "Be52B22N16O61", "method": "Quenched from the melt with the learned potential PET-MAD, which also gave the vibrations, and relaxed with its cell in r²SCAN (our DFT code). The gap with vibrations is from one snapshot, so its difference from the gap at rest is noisy. A gap is at Γ. It passes over one filled level for every 20 anions, and up to as many empty ones that are spread over fewer than ten atoms. The optical permittivity is from r²SCAN in VASP.", "check_against_measurements": {"summary": "Barriers for holes were compared with 18 photoemission values from three groups, mostly of simple oxides on GaN. A change of insulator within one group's values was 0.63 eV off, against 1.03 eV for predicting no change, but among the metal oxides alone it was hardly better than predicting no change. Barriers for electrons failed the same check (1.6 eV off, no better than no change), and oxynitrides, the interface's own dipole and the other properties are unchecked.", "properties": {"barrier for holes": {"bar": "missed, with an error in a change of 0.63 eV, where 0.5 was allowed and predicting no change gives 1.03", "least_change_taken_as_resolved": "0.65 eV"}}, "failed": {"barrier for electrons": "an error in a change of 1.63 eV, against a bar of 0.50 and 1.60 for predicting no change"}}, "known_limit": "Against 12 measured cases on GaN and SiC, ten of this method's conduction edges were within about 0.8 eV, as often high as low. MgO's was about 3 eV too low, and that of an oxide of Al and Ti 1.5 eV too high. So a change in the barrier for electrons between insulators was no better than predicting none.", "caveats": ["By our own rule, a cell is partly crystallised if its cations' strongest Bragg peak is over half a perfect crystal's. Glassy ones have 0.15 to 0.4 of it, and some lie between.", "The hybrid's gaps of these glasses can miss those of real films by about 2 eV either way. Silica's is 9.9 eV against a measured 8.9 (Afanas'ev and Stesmans, 2000), and MgO's barriers on GaN are 2.3 eV for holes and 0.1 for electrons, against a measured 1.2 and 2.8 (Supardan and colleagues, 2019)."], "quench_ps": 14.7, "partly_crystallised": false, "density_g_cm3": 2.214, "optical_permittivity_zz": 2.735, "gap_ev": {"r2scan": 5.049, "hse06": 6.074, "dielectric_dependent_pbe0": 7.84, "dielectric_dependent_pbe0_with_vibrations": 7.308}, "cations": {"B": {"anions_around": 2.955, "median_bond_angstrom": 1.401}, "Be": {"anions_around": 3.423, "median_bond_angstrom": 1.613}}, "largest_force_left_ev_angstrom": 0.061, "structure_from_learned_potential": {"lattice_angstrom": [[11.277, 0.0, 0.0], [0.0, 11.277, 0.0], [0.0, 0.0, 11.277]], "sites_fractional": [["N", 0.2892, 0.9314, 0.9778], ["O", 0.9872, 0.4938, 0.1209], ["Be", 0.8803, 0.8487, 0.0224], ["Be", 0.7978, 0.0583, 0.7666], ["Be", 0.3823, 0.3925, 0.7608], ["Be", 0.9611, 0.6084, 0.0453], ["O", 0.3747, 0.8202, 0.1453], ["Be", 0.6874, 0.3972, 0.4742], ["B", 0.4095, 0.9157, 0.2192], ["O", 0.5555, 0.9591, 0.6436], ["O", 0.0389, 0.6313, 0.9339], ["O", 0.8062, 0.6888, 0.7258], ["O", 0.786, 0.3005, 0.4969], ["Be", 0.665, 0.8628, 0.9335], ["O", 0.6145, 0.7277, 0.4195], ["B", 0.8951, 0.9927, 0.1905], ["O", 0.6503, 0.0411, 0.8151], ["O", 0.3568, 0.5384, 0.1481], ["N", 0.1553, 0.6019, 0.2164], ["O", 0.312, 0.445, 0.3742], ["Be", 0.9182, 0.238, 0.8972], ["N", 0.7694, 0.5347, 0.1725], ["Be", 0.2437, 0.6003, 0.0821], ["Be", 0.6069, 0.8309, 0.1668], ["O", 0.8209, 0.124, 0.6261], ["Be", 0.4825, 0.5276, 0.6341], ["B", 0.0945, 0.4968, 0.1821], ["Be", 0.2628, 0.4956, 0.2501], ["B", 0.1379, 0.646, 0.4947], ["B", 0.0481, 0.862, 0.154], ["O", 0.5888, 0.8413, 0.8145], ["Be", 0.8987, 0.2286, 0.559], ["Be", 0.4259, 0.8965, 0.6028], ["O", 0.2988, 0.2214, 0.2648], ["Be", 0.8553, 0.9882, 0.5924], ["O", 0.7108, 0.5297, 0.4875], ["O", 0.846, 0.9877, 0.081], ["B", 0.6771, 0.4598, 0.1338], ["O", 0.8281, 0.9302, 0.7102], ["B", 0.7689, 0.3831, 0.7882], ["Be", 0.0748, 0.883, 0.4837], ["B", 0.7802, 0.658, 0.151], ["Be", 0.3534, 0.0411, 0.0275], ["Be", 0.1529, 0.0384, 0.6634], ["O", 0.4755, 0.5583, 0.5025], ["O", 0.8859, 0.3525, 0.8183], ["Be", 0.5753, 0.3447, 0.2812], ["O", 0.724, 0.4888, 0.8151], ["Be", 0.1905, 0.1867, 0.8373], ["Be", 0.5994, 0.6121, 0.4868], ["O", 0.1548, 0.8535, 0.2185], ["B", 0.5976, 0.9479, 0.7555], ["N", 0.8479, 0.714, 0.4102], ["Be", 0.294, 0.2924, 0.3856], ["O", 0.0075, 0.3252, 0.6062], ["O", 0.5266, 0.8806, 0.268], ["O", 0.2346, 0.7268, 0.0236], ["O", 0.7031, 0.7403, 0.205], ["N", 0.2968, 0.2908, 0.8209], ["O", 0.5649, 0.6285, 0.7004], ["O", 0.435, 0.0313, 0.1465], ["O", 0.1078, 0.9095, 0.6238], ["N", 0.1603, 0.8133, 0.8133], ["Be", 0.0009, 0.469, 0.5494], ["Be", 0.1808, 0.2614, 0.2094], ["O", 0.989, 0.1766, 0.4649], ["Be", 0.2041, 0.4398, 0.4609], ["O", 0.4247, 0.8473, 0.4694], ["O", 0.9299, 0.4768, 0.4326], ["B", 0.5161, 0.49, 0.9676], ["O", 0.5648, 0.3527, 0.427], ["N", 0.4483, 0.4744, 0.8754], ["N", 0.9163, 0.9311, 0.4741], ["Be", 0.5619, 0.2819, 0.7207], ["O", 0.1813, 0.0581, 0.7944], ["Be", 0.1181, 0.7574, 0.9461], ["O", 0.1984, 0.5, 0.9784], ["B", 0.3857, 0.5714, 0.8254], ["Be", 0.4517, 0.4721, 0.4006], ["Be", 0.407, 0.1602, 0.2125], ["Be", 0.3024, 0.7787, 0.7938], ["Be", 0.5197, 0.8103, 0.3851], ["O", 0.4838, 0.3827, 0.6599], ["Be", 0.9416, 0.2115, 0.1973], ["Be", 0.4909, 0.2936, 0.5326], ["N", 0.1264, 0.7455, 0.4351], ["O", 0.0841, 0.1847, 0.1606], ["O", 0.3282, 0.5334, 0.7194], ["B", 0.6194, 0.2347, 0.1302], ["O", 0.9041, 0.0856, 0.2659], ["N", 0.1091, 0.4667, 0.7942], ["O", 0.6059, 0.8983, 0.0502], ["Be", 0.8356, 0.5743, 0.4475], ["Be", 0.8756, 0.4349, 0.186], ["B", 0.4722, 0.5146, 0.1652], ["O", 0.5726, 0.1898, 0.5977], ["B", 0.9166, 0.6487, 0.6902], ["B", 0.3664, 0.9524, 0.4393], ["Be", 0.813, 0.8186, 0.7814], ["O", 0.3902, 0.6856, 0.8581], ["O", 0.8691, 0.7037, 0.0829], ["Be", 0.0432, 0.2136, 0.0383], ["N", 0.6448, 0.1428, 0.0418], ["Be", 0.1917, 0.5181, 0.6888], ["O", 0.5115, 0.4796, 0.2728], ["Be", 0.9796, 0.0522, 0.3908], ["Be", 0.4947, 0.7411, 0.7568], ["B", 0.388, 0.2271, 0.8839], ["Be", 0.1462, 0.7188, 0.2935], ["B", 0.3008, 0.8284, 0.0481], ["O", 0.7015, 0.2988, 0.7284], ["N", 0.3201, 0.9538, 0.3176], ["O", 0.115, 0.9854, 0.3851], ["O", 0.1639, 0.1545, 0.5857], ["B", 0.1961, 0.9396, 0.308], ["N", 0.6785, 0.3397, 0.1631], ["O", 0.033, 0.8447, 0.0361], ["Be", 0.2971, 0.15, 0.5443], ["O", 0.9035, 0.3263, 0.264], ["O", 0.9535, 0.8892, 0.2246], ["O", 0.8507, 0.121, 0.8733], ["O", 0.7956, 0.8338, 0.915], ["O", 0.3642, 0.1661, 0.9838], ["Be", 0.1829, 0.3686, 0.8829], ["O", 0.5253, 0.2247, 0.216], ["Be", 0.693, 0.598, 0.7436], ["B", 0.8822, 0.8211, 0.4411], ["Be", 0.5032, 0.073, 0.5866], ["O", 0.5063, 0.2212, 0.8393], ["B", 0.0907, 0.818, 0.708], ["O", 0.156, 0.3137, 0.4453], ["Be", 0.8865, 0.3517, 0.3937], ["N", 0.3699, 0.0287, 0.5413], ["Be", 0.7156, 0.2175, 0.6064], ["O", 0.366, 0.2542, 0.4959], ["B", 0.1126, 0.537, 0.9], ["O", 0.0062, 0.7319, 0.6794], ["O", 0.9291, 0.5322, 0.6589], ["Be", 0.6056, 0.1435, 0.9025], ["O", 0.1633, 0.3977, 0.2027], ["Be", 0.5687, 0.0261, 0.082], ["Be", 0.8097, 0.1148, 0.0103], ["N", 0.1457, 0.5379, 0.5488], ["O", 0.0899, 0.25, 0.9145], ["N", 0.5649, 0.5105, 0.0734], ["O", 0.9046, 0.2206, 0.0481], ["O", 0.3871, 0.8125, 0.6972], ["B", 0.0877, 0.2394, 0.5227], ["Be", 0.7232, 0.7266, 0.3438], ["Be", 0.9848, 0.4154, 0.7372], ["Be", 0.2057, 0.9442, 0.8666]]}, "structure_after_r2scan": {"lattice_angstrom": [[11.429, -0.011, 0.129], [-0.011, 11.136, -0.19], [0.129, -0.19, 11.238]], "sites_fractional": [["N", 0.3057, 0.9177, 0.9589], ["O", 0.9874, 0.4914, 0.1187], ["Be", 0.8799, 0.8466, 0.0219], ["Be", 0.7914, 0.0615, 0.765], ["Be", 0.3863, 0.3944, 0.7621], ["Be", 0.9618, 0.6065, 0.0457], ["O", 0.3709, 0.815, 0.1394], ["Be", 0.693, 0.3943, 0.4734], ["B", 0.4062, 0.9103, 0.2169], ["O", 0.558, 0.9542, 0.6365], ["O", 0.0396, 0.6285, 0.9349], ["O", 0.8024, 0.6905, 0.7203], ["O", 0.7931, 0.3011, 0.4984], ["Be", 0.667, 0.8571, 0.9307], ["O", 0.6093, 0.7244, 0.4174], ["B", 0.8939, 0.9937, 0.1934], ["O", 0.6475, 0.0458, 0.8071], ["O", 0.3558, 0.5343, 0.1462], ["N", 0.1535, 0.6009, 0.2122], ["O", 0.3008, 0.4525, 0.3712], ["Be", 0.8944, 0.2434, 0.9068], ["N", 0.77, 0.5324, 0.1674], ["Be", 0.2437, 0.598, 0.0786], ["Be", 0.6058, 0.8256, 0.1652], ["O", 0.8217, 0.1266, 0.627], ["Be", 0.4818, 0.5267, 0.6341], ["B", 0.093, 0.4943, 0.1783], ["Be", 0.2571, 0.4942, 0.2448], ["B", 0.1356, 0.6492, 0.4977], ["B", 0.0494, 0.864, 0.1534], ["O", 0.5944, 0.8419, 0.8097], ["Be", 0.9011, 0.2296, 0.5606], ["Be", 0.4252, 0.8952, 0.6025], ["O", 0.2939, 0.2197, 0.2606], ["Be", 0.8574, 0.9899, 0.5928], ["O", 0.7112, 0.5302, 0.4884], ["O", 0.8453, 0.9864, 0.0844], ["B", 0.6762, 0.4567, 0.1344], ["O", 0.8257, 0.9324, 0.7084], ["B", 0.7674, 0.3903, 0.7905], ["Be", 0.0729, 0.885, 0.4862], ["B", 0.78, 0.657, 0.1482], ["Be", 0.3617, 0.0328, 0.0168], ["Be", 0.1542, 0.0413, 0.6664], ["O", 0.473, 0.5565, 0.5029], ["O", 0.8811, 0.3568, 0.8262], ["Be", 0.5729, 0.3418, 0.2859], ["O", 0.7219, 0.4979, 0.8188], ["Be", 0.2016, 0.1867, 0.8473], ["Be", 0.5981, 0.6111, 0.4902], ["O", 0.1542, 0.8534, 0.2168], ["B", 0.5997, 0.9474, 0.7487], ["N", 0.8437, 0.7141, 0.4055], ["Be", 0.2913, 0.2922, 0.3839], ["O", 0.0076, 0.3263, 0.61], ["O", 0.5208, 0.8743, 0.265], ["O", 0.2319, 0.723, 0.0188], ["O", 0.7019, 0.7395, 0.2045], ["N", 0.3055, 0.2902, 0.82], ["O", 0.5661, 0.6295, 0.6938], ["O", 0.4323, 0.0256, 0.1413], ["O", 0.1061, 0.9121, 0.6267], ["N", 0.1602, 0.8121, 0.8121], ["Be", 0.0013, 0.4721, 0.5565], ["Be", 0.177, 0.2563, 0.2062], ["O", 0.9936, 0.1744, 0.4683], ["Be", 0.1966, 0.4429, 0.4605], ["O", 0.4176, 0.8422, 0.4676], ["O", 0.9334, 0.4814, 0.4397], ["B", 0.52, 0.4938, 0.9677], ["O", 0.5798, 0.3414, 0.4258], ["N", 0.4519, 0.4806, 0.8768], ["N", 0.92, 0.9313, 0.4739], ["Be", 0.5647, 0.2852, 0.7201], ["O", 0.1845, 0.0587, 0.7975], ["Be", 0.1175, 0.7553, 0.9434], ["O", 0.2003, 0.4985, 0.9755], ["B", 0.3891, 0.5768, 0.8288], ["Be", 0.4305, 0.4896, 0.3951], ["Be", 0.404, 0.1557, 0.212], ["Be", 0.3114, 0.7964, 0.8124], ["Be", 0.5144, 0.8052, 0.3824], ["O", 0.4869, 0.3836, 0.659], ["Be", 0.94, 0.2116, 0.2003], ["Be", 0.496, 0.2937, 0.527], ["N", 0.1233, 0.7462, 0.4349], ["O", 0.0779, 0.1807, 0.1598], ["O", 0.3301, 0.5345, 0.7246], ["B", 0.6155, 0.2304, 0.1326], ["O", 0.9001, 0.0887, 0.271], ["N", 0.1124, 0.4613, 0.7933], ["O", 0.6062, 0.8908, 0.0492], ["Be", 0.8351, 0.5765, 0.4492], ["Be", 0.8759, 0.4343, 0.1834], ["B", 0.4689, 0.5084, 0.166], ["O", 0.5755, 0.1889, 0.5969], ["B", 0.915, 0.6501, 0.6941], ["B", 0.3654, 0.9514, 0.4401], ["Be", 0.8137, 0.8211, 0.7779], ["O", 0.3989, 0.6928, 0.8616], ["O", 0.8699, 0.704, 0.0824], ["Be", 0.0423, 0.2167, 0.0372], ["N", 0.6434, 0.1369, 0.0419], ["Be", 0.1947, 0.5205, 0.6916], ["O", 0.5018, 0.4738, 0.2754], ["Be", 0.982, 0.0505, 0.3917], ["Be", 0.4954, 0.7443, 0.7554], ["B", 0.3935, 0.2276, 0.8819], ["Be", 0.1435, 0.7194, 0.2919], ["B", 0.3047, 0.821, 0.0392], ["O", 0.703, 0.3054, 0.7263], ["N", 0.3196, 0.9516, 0.3178], ["O", 0.1169, 0.9872, 0.3881], ["O", 0.1674, 0.1578, 0.5888], ["B", 0.1968, 0.9397, 0.3088], ["N", 0.6742, 0.3367, 0.1641], ["O", 0.034, 0.8463, 0.0349], ["Be", 0.3009, 0.1562, 0.5449], ["O", 0.9014, 0.3304, 0.266], ["O", 0.9557, 0.8928, 0.2259], ["O", 0.8399, 0.1226, 0.8762], ["O", 0.7976, 0.8335, 0.9134], ["O", 0.3662, 0.1589, 0.9761], ["Be", 0.1899, 0.3692, 0.885], ["O", 0.5215, 0.2193, 0.2194], ["Be", 0.6912, 0.6013, 0.7397], ["B", 0.8824, 0.8211, 0.4385], ["Be", 0.5075, 0.0708, 0.5854], ["O", 0.5129, 0.2291, 0.843], ["B", 0.0904, 0.8196, 0.7104], ["O", 0.1569, 0.3128, 0.4475], ["Be", 0.8893, 0.3556, 0.3977], ["N", 0.3735, 0.032, 0.5421], ["Be", 0.7181, 0.2187, 0.6046], ["O", 0.3689, 0.2596, 0.4897], ["B", 0.1145, 0.5339, 0.8993], ["O", 0.0006, 0.737, 0.6844], ["O", 0.9307, 0.5308, 0.6694], ["Be", 0.6056, 0.1453, 0.9023], ["O", 0.1605, 0.3942, 0.1981], ["Be", 0.5675, 0.02, 0.0818], ["Be", 0.8029, 0.1106, 0.0147], ["N", 0.1437, 0.5426, 0.5542], ["O", 0.1069, 0.255, 0.9255], ["N", 0.565, 0.5075, 0.0768], ["O", 0.9029, 0.2242, 0.0492], ["O", 0.3898, 0.8187, 0.7029], ["B", 0.0897, 0.2387, 0.5269], ["Be", 0.7195, 0.7249, 0.3434], ["Be", 0.9869, 0.4126, 0.7416], ["Be", 0.2057, 0.9439, 0.8649]]}, "run_times": ["r²SCAN and HSE06 on the channel's crystal in our DFT code (4 atoms): 11 s on 16 vCPUs (Intel Xeon).", "melt, quench and vibrations of the glass with PET-MAD, 6 runs (151 atoms): 2,880 to 4,145 s each on 4 vCPUs (AMD EPYC).", "r²SCAN relaxation of the glass in our DFT code, 6 runs (151 atoms): 141 to 444 s each on 16 vCPUs (Intel Xeon).", "levels of the glass in our DFT code, once with HSE06 and twice with dielectric-dependent PBE0, 6 runs (151 atoms): 191 to 449 s each on 16 vCPUs (Intel Xeon).", "melt and quench of the insulator on the channel with PET-MAD, 10 runs (334 atoms): 776 to 3,225 s each on 16 vCPUs (AMD EPYC, Intel Xeon).", "r²SCAN relaxation of the stack in our DFT code, 10 runs (424 atoms): 281 to 1,135 s each on 16 vCPUs (Intel Xeon)."]}